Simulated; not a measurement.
{"formula": "HfTa3Ni2", "space_group": "Fmm2", "property": "orbital make-up of the electronic states", "method": {"name": "r²SCAN, with Löwdin's projections of the states", "program": "our DFT code", "known_error": "In our tests on 61 crystals, our DFT code and VASP agreed within 0.05 eV on a centre and 1 point on a share nine times in ten, but another choice of orbitals often changes a share by 10 to 60% of itself, and typically moves a centre by 0.1 eV, or by 0.3 for an early metal's d and 0.7 for a metal's p."}, "notes": ["Our DFT code projects the states on free atoms' orbitals, made orthogonal by Löwdin's method, and our own script averages over energy, so counts and shares are approximate.", "A shell's centre is the mean energy of the middle 80% of its filled states, over all its element's atoms, and its marks are the means around their 10% and 90% points. Its count includes its share of the bonds, so a formally empty shell has one too.", "Energies are from the Fermi level, and states are counted down to −12 eV, or −17 for Hf 5d and Ta 5d. A shell may have gaps between its marks, so its centre is a mean and needn't be a level. Weight in a distant band can pull a mark far out, and the centre too.", "Densities of states are of both spins, and are converged to about 5%, except beside narrow peaks and in dips. Those at the Fermi level are averaged over about 0.1 eV, so beside a steep edge they take in its tail.", "The rest of the states lies in shells that aren't named, such as most elements' outer s, or in no orbital, as between the atoms. Most metals' empty p shells aren't projected on, so their neighbours' counts and shares take in part of that weight.", "These states are calculated without spin–orbit coupling, which would split Hf 5d and Ta 5d."], "values": {"filled_shells": {"Hf 5d": {"electrons_per_atom": 3.2, "centre_eV": -2.24, "lower_mark_eV": -4.6, "upper_mark_eV": -0.4}, "Ta 5d": {"electrons_per_atom": 4.0, "centre_eV": -2.09, "lower_mark_eV": -4.5, "upper_mark_eV": -0.4}, "Ni 3d": {"electrons_per_atom": 8.7, "centre_eV": -2.76, "lower_mark_eV": -4.0, "upper_mark_eV": -1.4}}, "states_at_the_fermi_level_per_eV_per_atom": 0.99, "mean_states_per_eV_per_atom_in_ranges_from_the_fermi_level": {"−1.5 to 0 eV": 1.08, "−0.3 to 0 eV": 0.88, "0 to 0.3 eV": 0.92, "0 to 1.5 eV": 0.82}, "shares_at_the_fermi_level_percent": {"Ta 5d": 53, "Hf 5d": 15, "Ni 3d": 14, "the rest": 18}, "states_at_the_fermi_level_per_eV_per_atom_of_its_element": {"Hf 5d": 0.9, "Ta 5d": 1.05, "Ni 3d": 0.41}}, "structure": {"cell": {"a": 4.904, "b": 8.81, "c": 8.834}, "sites": [["Hf", "4a", 0, 0, 0], ["Ta", "4a", 0, 0, 0.3183], ["Ta", "8c", 0, 0.1596, 0.6594], ["Ni", "8b", 0.25, 0.25, 0.4079]], "relaxed_in": "r²SCAN", "starting_structure": "a calculated one from the Open Quantum Materials Database"}, "ground_state": {"method": "r²SCAN", "program": "our DFT code", "energy_above_hull_meV_per_atom": 45, "magnetic_order": "none"}, "notes_on_the_results": {"notes": ["Within 1.5 eV of the Fermi level the density of states, per eV and atom and averaged over about 0.1 eV, is highest (1.39) at −1.00 eV. Within 1.5 eV of the Fermi level it is lowest (0.62) at the upper end of that range."]}, "run_times": {"this_property": ["Our DFT code, r²SCAN single point with density of states (6 atoms, 9×9×9 k-mesh, 17×17×17 k-mesh for the density of states): 67 s on 16 vCPUs (Intel Xeon)."]}}